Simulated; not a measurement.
{"formula": "SrPtPuO6", "space_group": "P-31c", "property": "Bader charges", "method": {"name": "r²SCAN, with Bader's analysis of the density", "program": "our DFT code", "known_error": "In our tests on over 100 crystals, our DFT code's and VASP's mean charges of an element differed by 0.01 e in the median, and by about 0.3 e at most, in perchlorates, where our DFT code's match a calculation with all the electrons."}, "notes": ["A Bader charge is not an oxidation state: in a salt it's usually smaller, and in an alloy it also counts how the atoms share the space.", "Our own script averages the atoms' charges, and gives any maximum of the density on a bond between two like atoms of a non-metal or metalloid to those atoms.", "The values leave out spin–orbit coupling.", "The remaining notes are on the crystal's structure and ground state.", "A partly filled 5f shell has several states in r²SCAN, and a calculation can end in one that is up to 0.1 eV per atom above the lowest, with another gap and another ranking of the magnetic orders.", "r²SCAN puts the filled 5f levels of plutonium too high and the empty ones too low, so the real gap may be much wider than r²SCAN's, as it was by 1.5 to 2 eV in our tests of three dioxides.", "r²SCAN can choose the wrong magnetic order, or give one to a crystal that really has none."], "caution": "The crystal's structure or ground state is in some doubt; see the notes after the results.", "values": {"mean_charges_e": {"Sr": 1.7, "Pt": 1.63, "Pu": 2.62, "O": -0.99}, "mean_basin_volumes_Å3": {"Sr": 17.8, "Pt": 12.5, "Pu": 14.1, "O": 15.1}}, "structure": {"cell": {"a": 5.311, "c": 11.055}, "sites": [["Sr", "2b", 0, 0, 0], ["Pt", "2c", "1/3", "2/3", 0.25], ["Pu", "2d", "2/3", "1/3", 0.25], ["O", "12i", 0.0094, 0.3632, 0.1479]], "relaxed_in": "r²SCAN", "starting_structure": "a calculated one from the Alexandria database"}, "ground_state": {"method": "r²SCAN", "program": "our DFT code", "energy_above_hull_meV_per_atom": 72, "magnetic_order": "ferromagnetic", "kind_of_order_is_decided_in_this_method": false}, "notes_on_the_results": {"notes": ["The remaining notes are on the crystal's structure and ground state.", "The ground state's moments on plutonium are the spins alone, without the orbital moments that spin–orbit coupling brings. The real moments on plutonium, and their order, may be quite different, or they may vanish.", "The magnetic order is undecided, since the lowest states are too close to rank with confidence.", "A distortion to a lower symmetry strains the crystal by up to 0.2% and shifts atoms by up to 0.03 Å, which is averaged out in the structure that is given."]}, "run_times": {"this_property": ["Our DFT code, r²SCAN single point with Bader charges (18 atoms, 147 k-points, spin-polarised): 65 s on 16 vCPUs (Intel Xeon)."]}}